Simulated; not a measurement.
{"material": "amorphous Sb₄₀S₃₆Te₂₄", "nominal_atomic_percent": {"S": 36.0, "Sb": 40.0, "Te": 24.0}, "how_its_cells_were_made": "A learned potential (a NEP) cooled 6 melts of about 100 atoms (starting temperature 1200 K) at 0.7 to 2.1 K/ps, under 0.3 GPa, and another, PET-MAD, annealed them. VASP, in r²SCAN+rVV10 without spin, then relaxed each glass's atoms and volume at 0 K. The melts were cooled under a load, which was chosen to bring six trial glasses near their measured densities. So fast a quench leaves more disorder than a real glass has, and the composition may really crystallise or unmix.", "cell": "Number 6 of 6. One cell's values scatter about the glass's.", "atoms_in_the_cell": {"S": 36, "Sb": 40, "Te": 24}, "structure": {"method": "A learned potential's quench, last relaxed in r²SCAN+rVV10 by our DFT code.", "cubic_cell_side_angstrom": 14.598, "positions_angstrom": {"S": [[2.81, 13.34, 13.28], [13.66, 9.19, 3.43], [5.32, 9.71, 5.43], [12.22, 6.68, 1.2], [10.39, 2.63, 10.76], [3.83, 1.76, 5.32], [11.55, 0.07, 8.73], [9.66, 12.99, 6.36], [7.47, 2.78, 5.34], [3.99, 7.51, 13.51], [3.04, 5.42, 11.15], [8.16, 0.88, 8.41], [4.05, 9.05, 8.78], [9.65, 12.45, 2.88], [4.06, 2.0, 10.19], [6.3, 7.23, 11.21], [7.87, 8.62, 7.84], [0.37, 6.23, 13.43], [7.43, 6.81, 4.83], [7.18, 11.57, 0.33], [4.94, 10.88, 12.0], [0.78, 0.23, 3.27], [6.5, 13.17, 4.67], [2.19, 13.52, 5.94], [1.08, 6.71, 5.52], [8.88, 8.54, 1.31], [7.44, 0.7, 1.76], [1.63, 9.89, 6.2], [10.01, 9.04, 4.74], [12.52, 8.11, 12.05], [5.77, 0.36, 13.09], [2.95, 11.1, 3.17], [1.85, 8.02, 1.51], [0.53, 11.8, 0.78], [12.97, 3.43, 8.36], [5.46, 8.64, 1.87]], "Sb": [[2.49, 6.0, 0.18], [9.29, 12.92, 0.42], [3.17, 9.0, 4.35], [0.73, 1.04, 0.93], [7.67, 11.47, 6.1], [1.98, 4.4, 5.36], [12.8, 4.49, 0.16], [14.23, 6.78, 3.48], [5.49, 2.8, 3.75], [7.4, 10.18, 2.4], [3.68, 11.17, 7.52], [13.79, 8.86, 10.1], [5.36, 14.27, 0.86], [0.89, 11.79, 4.74], [5.92, 7.6, 6.66], [8.72, 7.07, 10.69], [11.83, 0.07, 11.29], [10.67, 2.39, 8.1], [0.55, 12.35, 12.98], [8.42, 3.43, 14.41], [8.53, 14.39, 4.01], [2.22, 3.67, 9.63], [13.73, 0.46, 7.47], [3.18, 14.47, 3.87], [12.89, 12.38, 1.67], [5.41, 4.99, 10.53], [11.77, 12.32, 5.11], [6.53, 2.66, 7.58], [12.32, 9.36, 5.54], [8.16, 1.59, 10.78], [10.4, 5.92, 2.76], [10.08, 11.04, 9.78], [4.06, 13.0, 11.15], [3.45, 9.5, 0.28], [9.37, 7.21, 6.3], [12.87, 4.79, 10.38], [14.08, 8.5, 13.94], [7.09, 7.3, 0.17], [6.08, 9.92, 10.01], [3.88, 1.97, 12.72]], "Te": [[3.72, 4.88, 7.5], [0.2, 0.66, 10.78], [3.68, 1.98, 1.32], [0.01, 3.07, 12.09], [9.49, 5.88, 13.33], [8.16, 4.8, 8.46], [12.47, 11.87, 10.98], [8.85, 9.69, 11.96], [8.94, 13.62, 11.64], [11.27, 8.63, 8.73], [4.08, 5.31, 3.71], [1.85, 12.2, 9.54], [12.17, 5.59, 5.02], [10.73, 3.21, 1.83], [5.61, 4.18, 13.24], [6.35, 12.47, 8.51], [13.6, 12.17, 7.24], [12.05, 1.22, 5.39], [7.22, 4.96, 1.86], [11.24, 10.83, 0.04], [0.1, 6.4, 9.03], [0.28, 3.68, 1.91], [12.44, 0.24, 0.38], [1.5, 9.71, 12.34]]}}, "density": {"method": "The volume that VASP's r²SCAN+rVV10 gave after the learned potential's quench.", "known_error": "It was about 4% under the measured density in 32 chalcogenide glasses and films.", "g_per_cm3": 4.85}, "thermal_conductivity": {"method": "Calculated by the harmonic theory of Allen and Feldman, in r²SCAN+rVV10 without spin, by our plane-wave PAW DFT code. That relaxed the cell's atoms again at its volume, to 0.003 eV/Å, and found its force constants by perturbation theory, at 300 eV and Γ. They were interpolated to 4×4×4 wavevectors, with the long-ranged forces of the Born charges. A mode's diffusivity sums its couplings to the others by the heat flux, and we gave that sum's delta function a Gaussian's standard deviation of 0.37 meV, which is four spacings of the lower half of the modes. The modes have Bose–Einstein statistics, and the structure is frozen at every temperature. Anharmonicity, the long free paths of sound waves, any electrons' heat and a film's interfaces are left out.", "known_error": "It usually reads low, and it failed its check on changes. For about 35 chalcogenide glasses and films at room temperature, it gave a median of about 0.75 of the measured value, and 0.6 to 1.15 for eight in ten. Most bulk selenides read about 0.7, as did Ge₂Sb₂Te₅, the best-measured film, while one laboratory's films and two Te-rich glasses mostly read high. It followed the changes among bulk Ge–Ga–Se glasses, but among like tellurides it did worse than assuming none. Other temperatures are unchecked, and many such glasses soften or crystallise below 600 K.", "cautions": ["Some of these results are doubtful; see the notes after them."], "at_300_k_w_per_m_k": 0.176, "along_x_y_and_z_at_300_k_w_per_m_k": [0.204, 0.163, 0.159], "by_temperature_w_per_m_k": {"100 K": 0.153, "150 K": 0.165, "200 K": 0.171, "250 K": 0.174, "300 K": 0.176, "400 K": 0.177, "500 K": 0.178, "600 K": 0.179}, "notes_on_the_results": {"cautions": ["In this cell, some interpolated modes away from Γ are imaginary, and are left out."]}}, "dielectric_response": {"method": "Perturbation theory in r²SCAN+rVV10 by our DFT code, on one shifted k-point, with the ions' part from the harmonic modes at Γ. One soft mode can dominate that part in a cell.", "known_error": "These weren't checked against measurements, and defect levels in a quenched cell's gap can inflate them. In 99 chalcogenide cells the electronic constant was a median 6% above that of a method in VASP, and the static one 9%. In this cell, the program warned that the k-points may be too few for this response.", "electronic_dielectric_constant": 11.9, "static_dielectric_constant": 32.8, "mean_born_charges_e": {"S": -2.42, "Sb": 3.39, "Te": -2.03}}, "notes_on_the_results": {"remarks": ["1 of the 6 melts showed Bragg peaks at first, and ended amorphous only when cooled again, faster."]}, "run_times": ["r²SCAN+rVV10 relaxation, perturbation theory with a field and Allen–Feldman sums in our DFT code (100 atoms): 810 s on 16 vCPUs (AMD EPYC)."]}